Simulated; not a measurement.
{"material": "amorphous SiO₂/largely crystalline HfO₂ with an oxide layer of 75% Sr and 25% Tc", "family": "dipole layers between amorphous silica and largely crystalline hafnia", "design": {"dopant": "Tc", "codopant": "Sr", "share": 75}, "added_cations_1e14_per_cm2": {"Sr": 5.44, "Tc": 1.81}, "method": "Learned potentials made this structure. NEP89 quenched the two films, and PET-MAD relaxed them, and then, with every mass set to 25 u, melted the middle of the stack at 5000 K, held it at 3200 K for 4.5 ps, cooled it to 1400 K in 9 ps and then to 100 K, and relaxed it. r²SCAN at 500 eV (PAW, Γ point, dipole correction) then relaxed it for up to 12 steps, towards 0.12 eV/Å. Atoms tagged 0 stayed where the potentials put them, and those tagged 2 moved as one body. The undoped stacks' and crystalline oxides' values were calculated beforehand in the DFT code, with the same PAW files. A threshold shift is the vacuum step of a blank, which is the same stack with a layer of HfO₂, less this stack's. In trials with Tc alone, no chain of bonds joined the silica to the hafnia in 8 of 11 cells. The shift of such a cell is that of two separate faces with the oxide between them, and not of a bonded gate stack.", "check_against_measurements": "This method missed its check: for six elements, differences between mean shifts were 0.32 V off, where 0.25 was allowed and predicting no change gives 0.44. That supports a large change's direction, and not its size. The other quantities are unchecked. Measured with Sr alone, in other stacks: the most negative of five caps of unknown dose (Kirsch et al., Applied Physics Letters, 2008), whose shifts were 0.25 to 0.6 V in size (Sivasubramani et al., VLSI Symposium 2007). No measured shift was compared for Tc.", "limits": "There is no silicon channel, gate metal or fixed charge, and the layer was put at the interface by hand. The potentials have no explicit long-range electrostatics. PET-MAD's energies favour large dipoles more than r²SCAN's do, so it probably exaggerates differences between layers. The slab's free faces can set its gap. The melt's height is fixed by an assumed volume for each oxide, which the added thickness mostly repeats.", "note": "This is one small glass. Its step scatters from glass to glass by 0.6 to 1.2 V, depending on the layer, so only the mean of many is a prediction. A state's shares are as the DFT code divides it among the atoms, and another division would give other shares.", "zero_of_the_shifts": "The blank only adds HfO₂ to HfO₂, which should shift nothing, yet its vacuum step lies 0.26 ± 0.05 V from that of the stack with no layer, for an unknown cause. So the zero of these shifts is unsure by about that much, and those from the blank were mostly more negative than the measured ones.", "threshold_shift_of_all_cells_V": {"mean": -0.883, "standard_error": 0.09, "cells": 110, "mean_from_the_stack_with_no_layer": -0.602}, "r2SCAN": {"vacuum_step_hafnia_less_silica_eV": -1.279, "slab_gap_eV": 0.325, "highest_filled_state_shares": {"O": 0.94, "Si": 0.04, "Hf": 0.0, "Sr": 0.01, "Tc": 0.0}, "lowest_empty_state_shares": {"O": 0.52, "Si": 0.0, "Hf": 0.01, "Sr": 0.01, "Tc": 0.46}, "threshold_shift_V": 0.329, "largest_force_left_eV_per_angstrom": 0.117, "dopants": {"Sr": {"effective_coordination_number": 5.56, "oxygen_bond_angstrom": 2.539, "share_of_its_oxygens_on_Si": 0.29, "share_of_its_oxygens_on_Hf": 0.62}, "Tc": {"effective_coordination_number": 3.98, "oxygen_bond_angstrom": 1.719, "share_of_its_oxygens_on_Si": 0.0, "share_of_its_oxygens_on_Hf": 0.38}}, "Si_O_Si_bridges": 44, "oxygens_on_one_Si": 8, "O_O_bonds": 0}, "structure_from_the_learned_potentials": {"cell_angstrom": [10.5, 10.5, 30.0], "elements": "O O O O Si O O Si O O O Si O O Si O O Si O O O O O O O O O O Si O Si O Si O O Si O Si O O O O Si O Si O O Si O O Si Si Si O O Si O O O O O Si Si O Si Si O Si Si Si O O O O O O O O O O Hf Hf Hf Hf Hf O Hf O O Hf Hf O O O O O O O O Hf O O O Hf Hf O Hf O O Hf Hf O Hf O O Hf O O O O O O Hf O O Hf Hf Hf O O Hf Hf Hf O Hf O O O O O O O O O Sr O O O Sr O O O O O O Tc Tc O O Sr Sr Sr O O Sr", "tags": "010000101011000010001100101101100111011101101010101010001111111000110110212121212221211122121222221122121221111222212111122112112111222211111221111111111111111111111", "positions_angstrom": [[1.927, 1.31, 7.74], [7.758, 7.785, 10.166], [3.949, 4.829, 5.969], [0.362, 1.265, 5.619], [1.901, 1.433, 6.107], [4.692, 8.739, 5.485], [9.698, 4.31, 17.078], [2.369, 4.428, 6.099], [2.901, 8.464, 14.133], [0.579, 6.617, 7.543], [1.624, 5.127, 11.641], [2.924, 5.408, 12.539], [9.398, 4.539, 7.32], [5.057, 4.369, 8.17], [8.849, 8.543, 6.165], [2.846, 0.21, 5.593], [0.04, 3.078, 14.747], [0.757, 1.27, 8.857], [10.086, 7.746, 5.444], [2.122, 8.178, 5.964], [9.6, 9.746, 11.82], [6.198, 6.92, 11.965], [7.41, 8.107, 5.532], [7.438, 3.297, 8.545], [5.694, 3.281, 10.515], [5.612, 6.641, 6.779], [5.129, 7.857, 9.58], [1.707, 8.886, 11.806], [5.364, 5.053, 6.739], [8.933, 1.65, 11.292], [5.151, 3.083, 12.046], [6.166, 9.104, 7.603], [8.04, 3.655, 7.068], [9.89, 3.87, 11.773], [10.487, 5.25, 9.636], [8.842, 8.554, 9.28], [9.86, 1.13, 8.052], [1.091, 1.99, 14.216], [4.655, 1.494, 11.925], [0.628, 2.486, 9.929], [2.357, 2.89, 5.546], [8.424, 10.122, 9.564], [6.308, 7.016, 10.399], [6.804, 4.389, 6.258], [10.407, 2.391, 11.394], [1.598, 4.3, 7.555], [4.347, 9.422, 12.097], [5.981, 8.136, 6.295], [6.881, 10.418, 11.723], [1.528, 5.65, 5.344], [5.225, 0.095, 11.381], [9.491, 1.085, 6.465], [6.218, 4.115, 9.283], [8.904, 10.156, 6.013], [3.611, 9.394, 7.791], [0.962, 7.053, 6.026], [3.936, 4.174, 12.275], [10.329, 8.258, 9.883], [6.662, 5.605, 9.675], [0.972, 0.036, 9.906], [2.606, 5.505, 14.163], [8.38, 0.155, 11.093], [3.124, 8.429, 12.515], [8.875, 8.168, 7.739], [4.966, 9.235, 8.682], [0.256, 5.11, 8.058], [3.425, 6.897, 12.102], [0.058, 5.305, 11.278], [3.306, 9.262, 6.191], [0.474, 9.348, 10.897], [5.086, 10.452, 9.751], [8.444, 2.309, 6.245], [2.527, 6.56, 24.594], [2.745, 7.704, 20.147], [2.523, 1.31, 24.597], [5.874, 2.329, 21.01], [6.025, 9.0, 24.652], [0.281, 8.349, 19.733], [4.272, 1.35, 22.642], [5.346, 8.225, 15.906], [9.526, 5.188, 23.122], [4.275, 2.603, 24.226], [0.776, 7.852, 24.224], [2.304, 7.339, 15.644], [7.774, 7.853, 24.224], [0.828, 1.759, 12.569], [0.9, 6.682, 20.507], [0.286, 6.776, 15.914], [7.774, 1.352, 22.642], [0.775, 2.602, 24.225], [0.841, 1.305, 20.444], [2.526, 9.0, 24.656], [0.833, 5.465, 18.888], [0.777, 4.074, 22.836], [0.771, 1.351, 22.64], [2.526, 3.751, 24.654], [9.524, 6.557, 24.594], [7.772, 6.602, 22.639], [2.344, 3.313, 17.247], [2.076, 9.273, 19.034], [6.023, 6.559, 24.594], [9.525, 3.748, 24.647], [2.477, 5.282, 20.99], [2.528, 10.438, 23.127], [5.992, 3.826, 19.791], [6.025, 1.31, 24.597], [6.025, 5.189, 23.123], [4.976, 2.319, 18.69], [0.969, 0.457, 18.643], [6.492, 2.464, 17.073], [4.314, 1.066, 20.262], [7.775, 9.325, 22.836], [6.025, 10.439, 23.126], [9.526, 8.997, 24.648], [6.026, 3.75, 24.651], [7.642, 1.268, 20.465], [4.273, 6.6, 22.637], [9.792, 6.392, 12.12], [6.003, 5.365, 21.067], [5.642, 0.514, 16.314], [9.481, 0.423, 20.926], [4.275, 4.073, 22.837], [4.275, 7.851, 24.224], [2.668, 2.433, 20.258], [7.429, 9.074, 17.485], [7.776, 2.603, 24.225], [4.332, 6.499, 20.466], [3.25, 4.066, 15.617], [4.275, 9.323, 22.837], [4.245, 4.917, 19.128], [9.314, 4.423, 19.313], [2.323, 4.037, 19.107], [9.527, 10.438, 23.124], [0.779, 9.325, 22.838], [2.526, 5.188, 23.124], [7.775, 4.075, 22.835], [7.135, 4.214, 18.137], [6.148, 10.369, 20.888], [2.412, 10.497, 20.96], [9.569, 5.641, 20.878], [8.092, 3.297, 20.336], [9.525, 1.306, 24.597], [0.774, 6.599, 22.64], [7.645, 1.366, 18.468], [7.709, 7.934, 20.406], [0.234, 3.026, 19.49], [3.794, 10.339, 18.767], [3.337, 5.977, 16.552], [8.355, 3.677, 13.822], [8.115, 6.034, 15.482], [8.771, 6.516, 18.197], [7.531, 9.505, 14.792], [5.102, 3.715, 16.126], [7.885, 2.345, 15.8], [2.228, 8.687, 17.078], [9.402, 5.974, 16.646], [6.487, 9.483, 16.137], [6.238, 3.222, 13.155], [5.628, 7.386, 19.348], [5.648, 6.073, 17.241], [9.947, 1.675, 16.809], [8.139, 7.8, 12.84], [2.655, 2.486, 14.525], [0.954, 0.671, 15.153], [2.962, 0.673, 16.488]]}, "structure_after_r2SCAN": {"cell_angstrom": [10.5, 10.5, 30.0], "elements": "O O O O Si O O Si O O O Si O O Si O O Si O O O O O O O O O O Si O Si O Si O O Si O Si O O O O Si O Si O O Si O O Si Si Si O O Si O O O O O Si Si O Si Si O Si Si Si O O O O O O O O O O Hf Hf Hf Hf Hf O Hf O O Hf Hf O O O O O O O O Hf O O O Hf Hf O Hf O O Hf Hf O Hf O O Hf O O O O O O Hf O O Hf Hf Hf O O Hf Hf Hf O Hf O O O O O O O O O Sr O O O Sr O O O O O O Tc Tc O O Sr Sr Sr O O Sr", "tags": "010000101011000010001100101101100111011101101010101010001111111000110110212121212221211122121222221122121221111222212111122112112111222211111221111111111111111111111", "positions_angstrom": [[1.927, 1.31, 7.74], [7.773, 7.71, 10.148], [3.949, 4.829, 5.969], [0.362, 1.265, 5.619], [1.901, 1.433, 6.107], [4.692, 8.739, 5.485], [9.398, 4.256, 16.659], [2.369, 4.428, 6.099], [2.933, 8.469, 14.077], [0.579, 6.617, 7.543], [1.62, 5.143, 11.422], [2.887, 5.392, 12.359], [9.398, 4.539, 7.32], [5.057, 4.369, 8.17], [8.849, 8.543, 6.165], [2.846, 0.21, 5.593], [0.071, 3.087, 14.529], [0.757, 1.27, 8.857], [10.086, 7.746, 5.444], [2.122, 8.178, 5.964], [9.591, 9.786, 11.811], [6.191, 7.04, 12.009], [7.41, 8.107, 5.532], [7.438, 3.297, 8.545], [5.645, 3.14, 10.43], [5.612, 6.641, 6.779], [5.136, 7.863, 9.59], [1.702, 8.887, 11.791], [5.364, 5.053, 6.739], [8.894, 1.677, 11.186], [5.122, 3.063, 11.971], [6.166, 9.104, 7.603], [8.04, 3.655, 7.068], [9.874, 3.894, 11.694], [10.374, 5.308, 9.602], [8.832, 8.527, 9.279], [9.86, 1.13, 8.052], [1.058, 1.942, 13.997], [4.645, 1.469, 11.963], [0.608, 2.549, 9.834], [2.357, 2.89, 5.546], [8.387, 10.086, 9.553], [6.292, 7.018, 10.436], [6.804, 4.389, 6.258], [10.361, 2.425, 11.269], [1.598, 4.3, 7.555], [4.35, 9.424, 12.072], [5.981, 8.136, 6.295], [6.882, 10.426, 11.721], [1.528, 5.65, 5.344], [5.231, 0.099, 11.364], [9.491, 1.085, 6.465], [6.199, 4.078, 9.283], [8.904, 10.156, 6.013], [3.611, 9.394, 7.791], [0.962, 7.053, 6.026], [3.9, 4.162, 12.14], [10.322, 8.274, 9.897], [6.575, 5.539, 9.83], [0.964, 0.065, 9.926], [2.437, 5.44, 13.948], [8.366, 0.166, 11.057], [3.136, 8.423, 12.449], [8.875, 8.168, 7.739], [4.966, 9.235, 8.682], [0.256, 5.11, 8.058], [3.416, 6.894, 12.013], [0.029, 5.336, 11.219], [3.306, 9.262, 6.191], [0.464, 9.371, 10.896], [5.094, 10.463, 9.742], [8.444, 2.309, 6.245], [2.121, 6.46, 24.205], [2.35, 7.601, 19.762], [2.117, 1.211, 24.208], [5.489, 2.256, 20.684], [5.619, 8.9, 24.263], [-0.114, 8.248, 19.322], [3.866, 1.25, 22.253], [5.563, 8.188, 15.615], [9.12, 5.089, 22.733], [3.87, 2.503, 23.837], [0.37, 7.752, 23.835], [2.093, 7.177, 15.359], [7.368, 7.753, 23.835], [0.812, 1.736, 12.369], [0.495, 6.61, 20.115], [0.057, 6.723, 15.638], [7.368, 1.253, 22.252], [0.37, 2.502, 23.836], [0.467, 1.2, 20.085], [2.12, 8.9, 24.267], [0.392, 5.394, 18.469], [0.371, 3.974, 22.447], [0.365, 1.251, 22.251], [2.12, 3.652, 24.265], [9.118, 6.457, 24.205], [7.367, 6.502, 22.25], [2.045, 3.307, 16.933], [1.716, 9.202, 18.667], [5.618, 6.459, 24.205], [9.12, 3.648, 24.258], [2.062, 5.186, 20.581], [2.122, 10.339, 22.738], [5.648, 3.723, 19.467], [5.619, 1.21, 24.208], [5.619, 5.089, 22.734], [4.808, 2.161, 18.307], [0.529, 0.31, 18.337], [6.356, 2.421, 16.744], [3.964, 0.969, 19.845], [7.369, 9.226, 22.447], [5.619, 10.339, 22.737], [9.12, 8.897, 24.258], [5.62, 3.651, 24.262], [7.285, 1.158, 20.1], [3.867, 6.5, 22.248], [9.823, 6.393, 12.158], [5.628, 5.296, 20.683], [5.655, 0.435, 16.008], [9.09, 0.303, 20.563], [3.869, 3.973, 22.448], [3.869, 7.751, 23.835], [2.319, 2.316, 19.853], [7.161, 9.1, 17.664], [7.37, 2.503, 23.836], [3.942, 6.388, 20.072], [3.07, 3.961, 15.394], [3.869, 9.224, 22.448], [3.898, 4.768, 18.789], [8.918, 4.276, 18.984], [1.928, 3.955, 18.794], [9.121, 10.338, 22.735], [0.373, 9.225, 22.449], [2.12, 5.088, 22.735], [7.369, 3.975, 22.446], [6.939, 4.187, 17.872], [5.758, 10.286, 20.466], [2.041, 10.389, 20.56], [9.159, 5.546, 20.482], [7.748, 3.16, 20.05], [9.12, 1.206, 24.208], [0.368, 6.5, 22.251], [7.505, 1.339, 18.095], [7.318, 7.878, 20.089], [-0.112, 2.925, 19.104], [3.419, 10.282, 18.314], [3.169, 5.928, 16.31], [8.341, 3.781, 13.639], [7.976, 6.053, 15.14], [8.462, 6.57, 17.787], [7.931, 9.474, 15.044], [4.929, 3.689, 15.882], [7.806, 2.388, 15.52], [1.932, 8.544, 16.742], [9.189, 5.925, 16.367], [6.598, 9.455, 16.111], [6.213, 3.313, 13.054], [5.242, 7.296, 18.971], [5.459, 6.004, 16.916], [9.871, 1.59, 16.529], [8.161, 7.851, 12.849], [2.646, 2.342, 14.282], [0.843, 0.588, 14.852], [3.003, 0.144, 15.781]]}, "run_times": ["melt and quench of 2 cells with the learned potential PET-MAD, 64 runs (165 atoms): 2,570 to 5,866 s each on 4 vCPUs (AMD EPYC, Intel Xeon).", "r²SCAN relaxation, 127 runs (165 atoms): 171 to 1,228 s each on 16 vCPUs (AMD EPYC, Intel Xeon).", "HSE06 single point, 4 runs (165 atoms): 699 to 2,235 s each on 16 vCPUs (AMD EPYC, Intel Xeon)."]}